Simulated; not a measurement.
{"formula": "Rb4K2BiSb", "space_group": "P-6m2", "property": "Mössbauer parameters", "of": {"nucleus": "121Sb"}, "method": {"name": "r²SCAN+rVV10", "program": "dft", "known_error": "In our tests its isomer shifts missed 16 measured ones by 0.5 mm/s on average, and its quadrupole couplings missed 83 measured ones of various elements, three of them Sb's, by 10% in the median."}, "notes": ["The parameters are for atoms at rest. Velocities are for the γ ray of 37.13 keV. The coupling is eQVzz, for the ground level's tabulated quadrupole moment Q of −543 mb (Stone, IAEA, INDC(NDS)-0833, 2021).", "The isomer shift is against InSb, from the density at the nucleus by a straight line that is fitted to the measured shifts of 16 sites. In our tests that line put InSb itself at +0.47 mm/s, and not at zero. How well it ranks similar crystals hasn't been tested.", "Spin–orbit coupling is left out, which can move the gradients at and beside Bi and Sb. In our tests it moved some heavy elements' by next to nothing, and Bi's in Bi₂Se₃ by over half.", "The remaining notes are on the crystal's structure and ground state.", "The ground state's two gaps alone don't show whether spin–orbit coupling has inverted the bands.", "Without spin–orbit coupling, the gap in r²SCAN+rVV10 of a compound of Pb, Bi or Po can be far wider than the real one, as it is in PbTe and Bi₂Te₃.", "With spin–orbit coupling a gap in r²SCAN+rVV10 is usually too narrow, unless the bands are inverted, so it needn't be nearer the real one than the gap without."], "structure": {"cell": {"a": 6.172, "c": 11.324}, "sites": [["Rb", "2g", 0, 0, 0.3362], ["Rb", "2h", "1/3", "2/3", 0.1681], ["K", "1e", "2/3", "1/3", 0], ["K", "1f", "2/3", "1/3", 0.5], ["Bi", "1a", 0, 0, 0], ["Sb", "1d", "1/3", "2/3", 0.5]], "relaxed_in": "r²SCAN+rVV10", "starting_structure": "a calculated one from the Open Quantum Materials Database"}, "values": {"sites": {"Sb": {"isomer_shift_mm_per_s": 0.84, "quadrupole_coupling_mm_per_s": -0.98, "Vzz_1e21_V_per_m2": 2.25, "asymmetry": 0, "Vzz_axis": "along c (towards a neighbouring Rb)"}}}, "ground_state": {"method": "r²SCAN+rVV10", "program": "dft", "energy_above_hull_meV_per_atom": 3, "magnetic_order": "none"}, "notes_on_the_results": {"notes": ["By Löwdin's projections, Sb's valence shell holds 1.79 s and 4.76 p electrons, of which the p orbital along the axis of Vzz holds 1.57 electrons, and the two across it 1.59 each on average. These counts move charge from anions to cations, so they compare only between sites with like neighbours, and to about 0.03 electron. In our tests an imbalance of under 0.2 electron followed the gradient poorly. In a few test crystals an s electron was worth about −19 mm/s of shift, and a p electron +1."]}, "run_times": {"this_property": ["r²SCAN+rVV10 single point with electric field gradients (8 atoms, 144 k-points): 29 s on 4 vCPUs (Intel Xeon).", "r²SCAN+rVV10 single point (8 atoms, 144 k-points): 31 s on 4 vCPUs (Intel Xeon).", "Together these used 4.0 vCPU-minutes."]}}